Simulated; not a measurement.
{"formula": "Tl5In3Se8", "space_group": "P-42m", "property": "electric field gradients and quadrupole couplings", "method": {"name": "r²SCAN+rVV10", "program": "dft", "known_error": "In our tests on 74 crystals, 83 quadrupole couplings of various elements lay typically 10% from the measured ones, and within 25% four times in five, though small ones can be far off."}, "notes": ["The gradients are for atoms at rest. Vzz is the tensor's principal value of largest size. A coupling is the size of eQVzz/h, for the isotope's tabulated quadrupole moment Q (Stone, IAEA, INDC(NDS)-0833, 2021). A site's number counts its element's sites in the structure's order.", "Spin–orbit coupling is left out, which can move the gradients at and beside Tl and In. In our tests it moved some heavy elements' by next to nothing, and Bi's in Bi₂Se₃ by over half.", "We haven't compared a gradient at Tl1, Tl2 and Tl3 with measurement, so the known error doesn't cover it.", "The remaining notes are on the crystal's structure and ground state.", "Without spin–orbit coupling, a narrow gap in r²SCAN+rVV10 of a compound of Sb, Te, Hg or Tl can be too wide as well as too narrow."], "values": {"sites": {"Tl1": {"Vzz_1e21_V_per_m2": -8.95, "asymmetry": 0.0}, "Tl2": {"Vzz_1e21_V_per_m2": 2.28, "asymmetry": 0.7}, "Tl3": {"Vzz_1e21_V_per_m2": 3.35, "asymmetry": 0.6}, "In1": {"Vzz_1e21_V_per_m2": -4.4, "asymmetry": 0.0, "Vzz_axis": "along c", "isotope": "115In", "quadrupole_coupling_size_MHz": 82.1, "highest_NQR_line_MHz": 13.7}, "In2": {"Vzz_1e21_V_per_m2": -2.79, "asymmetry": 0.0, "Vzz_axis": "along c", "isotope": "115In", "quadrupole_coupling_size_MHz": 52.1, "highest_NQR_line_MHz": 8.69}, "In3": {"Vzz_1e21_V_per_m2": -4.28, "asymmetry": 0.0, "Vzz_axis": "along c", "isotope": "115In", "quadrupole_coupling_size_MHz": 80.0, "highest_NQR_line_MHz": 13.3}, "Se1": {"Vzz_1e21_V_per_m2": -21.2, "asymmetry": 0.57}, "Se2": {"Vzz_1e21_V_per_m2": -18.2, "asymmetry": 0.56}}}, "structure": {"cell": {"a": 8.052, "c": 6.901}, "sites": [["Tl", "1a", 0, 0, 0], ["Tl", "2e", 0.5, 0, 0], ["Tl", "2f", 0.5, 0, 0.5], ["In", "1b", 0.5, 0.5, 0.5], ["In", "1c", 0, 0, 0.5], ["In", "1d", 0.5, 0.5, 0], ["Se", "4n", 0.177, 0.177, 0.2578], ["Se", "4n", 0.3266, 0.3266, 0.7503]], "relaxed_in": "r²SCAN+rVV10", "starting_structure": "a calculated one from the Materials Project"}, "ground_state": {"method": "r²SCAN+rVV10", "program": "dft", "energy_above_hull_meV_per_atom": 1, "magnetic_order": "none"}, "notes_on_the_results": {"notes": ["By Löwdin's projections, In1's p orbital along the axis of Vzz holds 0.52 electrons, and the two across it 0.52 each on average; In2's p orbital along the axis of Vzz holds 0.51 electrons, and the two across it 0.52 each on average; In3's p orbital along the axis of Vzz holds 0.52 electrons, and the two across it 0.52 each on average. These counts move charge from anions to cations, so they compare only between sites with like neighbours, and to about 0.03 electron. In our tests an imbalance of under 0.2 electron followed the gradient poorly."]}, "run_times": {"this_property": ["r²SCAN+rVV10 single point with electric field gradients (16 atoms, 96 k-points): 56 s on 4 vCPUs (Intel Xeon).", "r²SCAN+rVV10 single point (16 atoms, 96 k-points): 96 s on 4 vCPUs (Intel Xeon).", "Together these used 10 vCPU-minutes."]}}